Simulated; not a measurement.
{"formula": "Tl2AgCo3F12", "space_group": "R-3m", "property": "magnetic ground state among collinear orders", "method": {"name": "r²SCAN+U (U = 2.3 eV on Co)", "program": "dft", "known_error": "On oxides and halides with a U in our tests, it told rightly whether a magnet has a net moment or is an antiferromagnet in 158 of 184, missed measured ordered moments by 0.3 μB on average, and gave an order to 10 of 11 that really have none. Its competing phases and elements may have used any of our builds. Put on one zero, their energies agreed within 0.13 meV per atom in nine of ten, but about one magnetic run in fifty ended in another state."}, "notes": ["The moments are spins alone, and a site's is that within a sphere whose radius is about 0.4 of its atom's shortest bond.", "A label such as F1 counts that element's sites, in the structure's order.", "The values with spin–orbit coupling rest on a further run, with no atom moved and the spins started along c. All the others leave it out.", "In our tests on five chlorides and bromides, the gap in r²SCAN with a U was up to 1.5 eV too narrow. We have tested no fluoride, whose gap may be several eV too narrow.", "With spin–orbit coupling a gap in r²SCAN+U is usually too narrow, so it needn't be nearer the real one than the gap without."], "caution": "Some of these results are doubtful; see the notes after them.", "values": {"magnetic_order": "ferrimagnetic", "kind_of_order_is_decided_in_this_method": false, "net_moment_μB_per_formula_unit": 4.0, "magnetisation_T": 0.18, "site_moments_μB": {"Co": [3.09, -3.08], "F1": [0.13, 0.0], "F2": [0.16, -0.16]}, "with_spin_orbit": {"sizes_of_spin_moments_μB": {"Co": 3.08, "F": {"from": 0.0, "to": 0.16}}, "net_spin_moment_μB_per_formula_unit": 4.0}, "without_it_on_the_same_k_points": {"sizes_of_spin_moments_μB": {"Co": 3.08, "F": {"from": 0.0, "to": 0.16}}, "net_spin_moment_μB_per_formula_unit": 4.0}, "list_of_orders": [{"order": "spins opposed in 2/3 of the Co–Co pairs at 3.72 Å, 1/3 at 5.94 Å and 2/3 at 6.44 Å", "energy_meV_per_magnetic_atom": -37}, {"order": "the ground state's order (spins opposed in 2/3 of the Co–Co pairs at 3.72 Å, 2/3 at 5.94 Å and 2/3 at 6.44 Å)", "energy_meV_per_magnetic_atom": -37}, {"order": "spins opposed in 2/3 of the Co–Co pairs at 3.72 Å, 1/3 at 5.94 Å and 1/3 at 6.44 Å", "energy_meV_per_magnetic_atom": -36}, {"order": "spins opposed in 2/3 of the Co–Co pairs at 3.72 Å, 2/3 at 5.94 Å and 1/3 at 6.44 Å", "energy_meV_per_magnetic_atom": -36}, {"order": "parallel spins", "energy_meV_per_magnetic_atom": 0}]}, "structure": {"cell": {"a": 7.444, "c": 16.618}, "sites": [["Tl", "6c", 0, 0, 0.3863], ["Ag", "3a", 0, 0, 0], ["Co", "9d", 0.5, 0, 0.5], ["F", "18h", 0.1279, 0.8721, 0.1561], ["F", "18h", 0.1531, 0.8469, 0.7233]], "relaxed_in": "r²SCAN+U (U = 2.3 eV on Co)", "starting_structure": "a calculated one from the Alexandria database"}, "ground_state": {"method": "r²SCAN+U", "program": "dft", "energy_above_hull_meV_per_atom": 61}, "notes_on_the_results": {"notes": ["By their coarse meshes of k-points, the list's energies can be several meV off.", "The magnetic order is undecided, since the lowest states are too close to rank with confidence. One of them has opposed spins and no net moment, and the values are for another. Spins are opposed in 2/3 of the Co–Co pairs at 3.72 Å. The pairs that F bridges at over 140° are Co–F–Co at 3.72 Å (144°), 2/3 opposed.", "This is the lowest state found from eight collinear starts. The list's distances and energies, per Co, are from rougher runs with fewer k-points, on the structure relaxed from parallel spins. With the two compared states relaxed and with the full k-points, this state lies 39 meV per Co below parallel spins. The order that is lowest in the list has no final run to set against this one, so the pattern of the opposed spins is in doubt. The gap depends on the order: in r²SCAN+U and on the same k-points, another state, with opposed spins and no net moment, has a gap that is 0.11 eV wider. The list leaves out further states, from −19.0 up.", "In its magnetic order, a distortion shifts atoms by up to 0.03 Å, which is averaged out in the structure that is given.", "The electrons with a U may settle in several states, and this is the lowest that a search found in this cell."]}}